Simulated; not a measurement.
{"formula": "BiAlO3", "space_group": "R3c", "property": "point defect", "of": {"defect": "Al vacancy"}, "method": {"name": "r²SCAN supercell at one k-point, searched from several starting structures in PBEsol, corrected for its size, and set against HSE06's band edges", "program": "VASP 6.6.1, with our DFT code for the band edges and the permittivity, our DFT code for the search for higher spins, and pydefect 0.10.1 for the correction", "known_error": "This sort of defect wasn't checked systematically, but donors' levels deeper than 0.1 eV were 0.4 eV from measured ones on average, and anion vacancies' 0.6 eV; formation energies were 0.5 eV off for Schottky and Frenkel pairs, nearly all in halides, and a like calculation of neutral oxygen vacancies was 0.8 eV off."}, "notes": ["Charges from +3 to −3 were calculated, in a supercell of 80 atoms whose images lie 10.7 Å apart. There, at one mean-value k-point, away from Γ, VASP relaxed 37 defect structures with PBEsol, and then, with r²SCAN, the best at each charge that the defect held. A relaxation stops, often at its first step in the second functional, once it is predicted to gain under 4 meV more in the first or 8 meV in the second, and that gain is counted. One that runs out of steps may have up to 50 meV left. The size correction (after Kumagai and Oba) uses a static permittivity of 30 to 56 by axis.", "At a charge of −1 or above, the vacancy's holes can bond the anions around it in many ways. So further starting structures brought those anions together, or moved one towards the empty site. The most promising new structures, if any, were also relaxed in r²SCAN, and count where it finds them clearly lower. A still lower one isn't ruled out.", "The remaining notes are on the crystal's structure and ground state.", "The measured crystal that matches it was made under high pressure, and may be only metastable at normal pressure.", "A real form can lie above another if it is made at high pressure or temperature. DFT can also misrank two forms, as r²SCAN puts rutile above anatase, and hcp Co above bcc.", "With spin–orbit coupling a gap in r²SCAN is usually too narrow, so it needn't be nearer the real one than the gap without."], "caution": "Some of these results are doubtful; see the notes after them.", "structure": {"cell": {"a": 5.373, "c": 13.358}, "sites": [["Bi", "6a", 0, 0, 0], ["Al", "6a", 0, 0, 0.2241], ["O", "18b", 0.1352, 0.3445, 0.295]], "relaxed_in": "r²SCAN", "starting_structure": "a measured one from the Crystallography Open Database"}, "values": {"host_band_gap_eV": 4.14, "stable_charges": null, "transition_levels": [{"charges": "+3/+1", "above_valence_band_eV": null, "below_conduction_band_eV": null}, {"charges": "+1/-3", "above_valence_band_eV": 0.96, "below_conduction_band_eV": 3.18}], "formation_energy_with_fermi_level_at_valence_band_top_eV": {"+3": null, "+1": 3.54, "-1": 5.8, "-3": 7.37}, "formation_energy_with_fermi_level_in_mid_gap_eV": 1.16, "growth_for_these_energies": {"favours_the_defect": "most", "chemical_potentials_from_elements_at_0_K_eV": {"Al": -6.72}, "in_equilibrium_with": ["the phases into which the crystal would decompose, in its place", "O₂ gas at 1000 K and 1 bar", "solid Bi₂O₃ from the Materials Project", "solid Bi₂Al₄O₉ from the Materials Project"]}, "opposite_growth": {"chemical_potentials_from_elements_at_0_K_eV": {"Al": -5.17}, "in_equilibrium_with": ["the phases into which the crystal would decompose, in its place", "elemental Bi", "solid Bi₂O₃ from the Materials Project", "solid Bi₂Al₄O₉ from the Materials Project"], "adds_to_formation_energy_eV": 1.56}, "unpaired_electrons": {"+3": null, "+1": null, "-3": 0}}, "ground_state": {"method": "r²SCAN", "program": "our DFT code", "energy_above_hull_meV_per_atom": 53, "magnetic_order": "none"}, "notes_on_the_results": {"notes": ["Aligned by the mean electrostatic potential, HSE06's valence-band top lies 0.67 eV below r²SCAN's, and its conduction-band bottom 0.06 eV above r²SCAN's, whose gap is 3.41 eV with the supercell's settings. These values leave out spin–orbit coupling, which narrows the ground state's gap by 0.43 eV. Unless it is said below, a deep level stays put while those edges move, so its depth changes by that edge's shift.", "The level (+1/−3) is where those two charges cross, but the charge 0 may be stable between them, since its hole might trap itself in so polar a crystal, and no distortion that would trap it was calculated. The charge of +1 may not be stable at all, since the state at a charge of 0 may lie lower.", "At a charge of −3, its 6 nearest O (at first 1.87 to 1.98 Å away) move about 0.15 Å outwards. At a charge of +1, with two unpaired electrons and 82% of the atoms' spin on two O, its 6 nearest O (at first 1.87 to 1.98 Å away) move by up to 0.3 Å outwards and 0.7 Å inwards, and two O have formed a bond of 1.24 Å. At a charge of +3, one O atom nearby moves 1.7 Å, into the empty site, and then has 2 O at 1.46 to 1.49 Å.", "At a charge of −1 it or the atoms near it can rearrange, but the best such structure that was found seems to miss being stable by 0.35 eV (which isn't settled) where it comes nearest: one O atom nearby moves 1.4 Å, and then has 1 O at 1.47 Å.", "These energies put the crystal 53 meV per atom above its competing phases of other formulas, so it is taken as level with them, which narrows the chemical potentials' range or fixes them.", "Where a closed shell's last filled and first empty orbitals lay close in energy and were at least partly localised, our DFT code relaxed it in r²SCAN both without spin and as a triplet. For the charge of +3, where they lay 0.51 eV apart, the triplet lies 1.27 eV higher than the closed shell once the spread carriers have moved with the band edges (0.06 eV lower before). So the spin at +3 is unsure in r²SCAN. For the charge of +1, where they lay 0.41 eV apart, the triplet was then relaxed in VASP too, and there it lies 0.15 eV lower than the closed shell, and so takes its place. So the spin at +1 is unsure in r²SCAN. No state with opposed spins and no net moment was sought.", "The following capture's numbers are only for information, and aren't settled, since one of its two states is never stable. At a charge of −2 the defect can capture an electron from the conduction-band bottom, which frees 3.41 eV. The atoms then move, by 4.6 amu^½ Å in mass-weighted distance, and give 1.23 eV to phonons, so the emission peaks at 2.17 eV. Of that relaxation, 0.42 eV is the correction for the cell's size, mostly for the ions' polarisation beyond it. The motion and its forces are only those within the cell. By the forces that set off that motion, the phonons' mean energy is 53 meV, and so the Huang–Rhys factor is 23. That makes the band 0.60 eV wide at half its height in the cold, and 0.69 eV at 300 K. The two states' parabolas cross 0.96 eV up, which is the classical barrier to capture without light. Any error in HSE06's gap passes into these energies. This capture is at the level (−2/−3), 0.73 eV above the valence-band top and 3.41 eV below the conduction-band bottom. That isn't among the levels above, since the state at a charge of −2 seems to miss being stable by 0.22 eV (which isn't settled) where it comes nearest. In that state the hole traps itself. It is shared by two O, which close from 2.60 to 2.31 Å and hold 47% and 33% of its orbital.", "This method gives each carrier all of its band edge's move from r²SCAN to HSE06, or none of it, though a carrier may really take a part. Carriers that several atoms near the defect share are given none, which may leave the calculated state too low at a charge of +3 and +1. So the energy at a charge of +3 turns on that, and isn't settled. That leaves the list of stable charges and the level (+3/+1) unsettled.", "These further numbers aren't settled. A state at a charge of 0 isn't counted, since this method can't put a further, loosely held hole on the same footing as the trapped first one. If it is counted, then by r²SCAN's own states, at +3, +2, +1, 0, −1 and −3, without the trapped one, (+1/−3) lies 0.96 eV above the valence-band top, and the metastable (0/−1) lies 1.19 eV above the valence-band top.", "These numbers aren't settled, and are only for information. The charges that came out stable are +3, +1 and −3. With the Fermi level at the valence-band top, the formation energy came out at 2.20 eV at a charge of +3. Counted from the valence-band top, the runs put the level (+3/+1) at 0.67 eV.", "With the Fermi level at the valence-band top, the formation energy is 6.63 eV at a charge of −2. By these runs that charge is never stable.", "O₂ is taken as no richer than at 1000 K and 1 bar, and all else is at 0 K. With the Fermi level less than 1.68 eV below the conduction-band bottom its energy is below zero, so it would form until it had pushed the Fermi level back. No growth is in equilibrium with so unstable a crystal. Its own atoms' chemical potentials are on average 0.05 eV higher than those that are used, and one element's may be many times that, which would shift the formation energies, but not the levels.", "Each charge's spin was chosen at a k-point that splits degenerate levels, and in PBEsol unless another came close there or a triplet was run as above, so a higher one may be the true one. Only the nearest neighbours are listed, so longer bonds may be left out. In such a compound of Bi, HSE06's gap may be too wide as well as too narrow, and the levels' depths err with it. The edges' error also passes into the formation energies of charged states, and of those with a shallow or localised carrier.", "The remaining notes are on the crystal's structure and ground state.", "Another structure of this formula, one built by analogy with a form of BiGaO₃, in space group Pcca, lies 7 meV per atom below the crystal.", "Without spin–orbit coupling, a wide gap in r²SCAN of an oxide of Bi is typically within about 10% of the measured edge of absorption."]}, "run_times": {"this_property": ["Our DFT code, r²SCAN single point (10 atoms, 108 k-points): 6 s on 4 vCPUs (AMD EPYC).", "Our DFT code, HSE06 single point with band energies (10 atoms, 4×4×4 k-mesh, bands at 1 k-point): 13 s on 16 vCPUs (AMD EPYC).", "Our DFT code, r²SCAN single point with band energies (10 atoms, 196 k-points, bands at 4 k-points): 8 s on 4 vCPUs (AMD EPYC).", "Our DFT code, r²SCAN DFPT Γ-point phonons, permittivity and Born charges with their ground state (10 atoms, 108 k-points, further k-points of its own for the field's response): 13 s on 16 vCPUs (AMD EPYC).", "pydefect, finite-size charge corrections, 53 runs: 2 to 5 s each on 4 vCPUs, summing to 2.1 min.", "Our DFT code, r²SCAN relaxation of a supercell's atoms, to compare its spins, 4 runs (79 atoms, 1 k-point): from 1.8 min (4 steps) to 17 min (spin-polarised, 21 steps) on 4 vCPUs (Intel Xeon), summing to 30 min.", "Its runs, timed or not, include those on the perfect crystal, and any on an element, but not those behind its hull of competing phases."]}}